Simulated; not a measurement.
{"formula": "Sc3PbB", "space_group": "Pm-3m", "property": "orbital make-up of the electronic states", "method": {"name": "r²SCAN, with Löwdin's projections of the states", "program": "our DFT code", "known_error": "In our tests on 61 crystals, our DFT code and VASP agreed within 0.05 eV on a centre and 1 point on a share nine times in ten, but another choice of orbitals often changes a share by 10 to 60% of itself, and typically moves a centre by 0.1 eV, or by 0.3 for an early metal's d and 0.7 for a metal's p."}, "notes": ["Our DFT code projects the states on free atoms' orbitals, made orthogonal by Löwdin's method, and our own script averages over energy, so counts and shares are approximate.", "A shell's centre is the mean energy of the middle 80% of its filled states, over all its element's atoms, and its marks are the means around their 10% and 90% points. Its count includes its share of the bonds, so a formally empty shell has one too.", "Energies are from the Fermi level, and states are counted down to −17 eV. A shell may have gaps between its marks, so its centre is a mean and needn't be a level. Weight in a distant band can pull a mark far out, and the centre too.", "Densities of states are of both spins, and are converged to about 5%, except beside narrow peaks and in dips. Those at the Fermi level are averaged over about 0.1 eV, so beside a steep edge they take in its tail.", "The rest of the states lies in shells that aren't named, such as most elements' outer s, or in no orbital, as between the atoms. Most metals' empty p shells aren't projected on, so their neighbours' counts and shares take in part of that weight.", "The d shell of Sc is wide enough to take in part of the neighbours' states, so its weight in the filled states and at the Fermi level can be too high.", "These states are calculated without spin–orbit coupling, which would split Pb 6p."], "values": {"filled_shells": {"Sc 3d": {"electrons_per_atom": 1.7, "centre_eV": -1.64, "lower_mark_eV": -5.2, "upper_mark_eV": -0.5}, "Pb 6s": {"electrons_per_atom": 1.6, "centre_eV": -8.83, "lower_mark_eV": -9.3, "upper_mark_eV": -7.4}, "Pb 6p": {"electrons_per_atom": 3.4, "centre_eV": -2.1, "lower_mark_eV": -3.4, "upper_mark_eV": -1.1}, "B 2p": {"electrons_per_atom": 2.9, "centre_eV": -1.55, "lower_mark_eV": -3.2, "upper_mark_eV": -0.6}}, "states_at_the_fermi_level_per_eV_per_atom": 0.22, "mean_states_per_eV_per_atom_in_ranges_from_the_fermi_level": {"−1.5 to 0 eV": 0.83, "−0.3 to 0 eV": 0.24, "0 to 0.3 eV": 0.2, "0 to 1.5 eV": 0.53}, "shares_at_the_fermi_level_percent": {"Sc 3d": 77, "B 2p": 15, "Pb 6p": 2, "the rest": 6}, "states_at_the_fermi_level_per_eV_per_atom_of_its_element": {"Sc 3d": 0.29, "Pb 6s": 0.001, "Pb 6p": 0.019, "B 2p": 0.17}}, "structure": {"cell": {"a": 4.671}, "sites": [["Sc", "3c", 0, 0.5, 0.5], ["Pb", "1a", 0, 0, 0], ["B", "1b", 0.5, 0.5, 0.5]], "relaxed_in": "r²SCAN", "starting_structure": "a measured one from the Crystallography Open Database"}, "ground_state": {"method": "r²SCAN", "program": "our DFT code", "energy_above_hull_meV_per_atom": 0, "magnetic_order": "none"}, "notes_on_the_results": {"notes": ["Within 1.5 eV of the Fermi level the density of states, per eV and atom and averaged over about 0.1 eV, is highest (1.47) at −1.25 eV. It stays above half of that from −1.68 to −0.73 eV. Within 1.5 eV of the Fermi level it is lowest (0.18) at +0.10 eV."]}, "run_times": {"this_property": ["Our DFT code, r²SCAN single point with density of states (5 atoms, 8×8×8 k-mesh, 14×14×14 k-mesh for the density of states): 8 s on 4 vCPUs (AMD EPYC)."]}}